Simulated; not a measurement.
{"formula": "AuScGeS3", "space_group": "Cmcm", "property": "effective masses", "method": {"name": "r²SCAN without spin–orbit coupling or phonons, as the bare bands' conductivity masses, averaged over each edge's carriers at 300 K", "program": "The DFT code and BoltzTraP2 26.3.1", "known_error": "In our tests against HSE06 with spin–orbit coupling, r²SCAN's mean masses were 8% off for the electrons of 12 semiconductors and 13% off for the holes of nine, which were mostly too light."}, "notes": ["A carrier's mass is the harmonic mean over directions.", "The distance to the next band is the least at one k-point, among the states within 0.1 eV of the edge.", "Spin–orbit coupling on its heavy atoms can change the masses markedly.", "Coordinates of k are in the reciprocal axes of the conventional cell."], "caution": "Some of these results are doubtful; see the notes after them.", "values": {"electron_mass_mₑ": 0.5, "electron_masses_by_direction_mₑ": {"along a": 0.36, "along c": 0.51, "along b": 0.78}, "electron_density_of_states_mass_mₑ": 1.3, "effective_density_of_conduction_states_at_300_K_per_cm3": 3.7e+19, "conduction_bottom_at": "zone-boundary point k = (0, 1, 0)", "distance_to_the_next_conduction_band_eV": 0.0, "hole_mass_mₑ": 0.36, "hole_masses_by_direction_mₑ": {"along b": 0.19, "along a": 0.39, "along c": 1.5}, "hole_density_of_states_mass_mₑ": 0.48, "effective_density_of_valence_states_at_300_K_per_cm3": 8.2e+18, "valence_top_at": "Γ", "distance_to_the_next_valence_band_eV": 0.61}, "structure": {"cell": {"a": 3.738, "b": 13.53, "c": 9.896}, "sites": [["Au", "4c", 0, 0.3355, 0.25], ["Sc", "4a", 0, 0, 0], ["Ge", "4c", 0, 0.6799, 0.25], ["S", "4c", 0, 0.0563, 0.25], ["S", "8f", 0, 0.3688, 0.0187]], "relaxed_in": "r²SCAN", "starting_structure": "a calculated one from the Open Quantum Materials Database"}, "ground_state": {"method": "r²SCAN", "program": "dft", "energy_above_hull_meV_per_atom": 96, "magnetic_order": "none"}, "notes_on_the_results": {"notes": ["HSE06 puts the conduction bottom near k = (0, 0.67, 0), so the electrons' masses may differ from these.", "The remaining notes are on the crystal's structure and ground state.", "At its size, the gap in r²SCAN is typically 20 to 40% too narrow, by our tests, and can be under half the real one."]}, "run_times": {"this_property": ["r²SCAN single point with band energies, 6 runs (12 atoms, 120 k-points): from 10 s (bands at 54 k-points) to 16 s (bands at 320 k-points) on 16 vCPUs (AMD EPYC), summing to 77 s.", "r²SCAN single point with band energies (12 atoms, 120 k-points, bands at 1 k-point): 13 s on 4 vCPUs (AMD EPYC).", "BoltzTraP2, band interpolation and Boltzmann transport (12 atoms, 4 bands, 781 irreducible k-points): 30 s on 4 vCPUs (AMD EPYC).", "Together these used 23 vCPU-minutes."]}}